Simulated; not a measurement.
{"formula": "Fe2Al9", "space_group": "P2_1/c", "property": "relaxed structure and formation energy", "method": {"name": "r²SCAN", "program": "dft", "known_error": "On magnetic metals in our tests, it missed measured formation enthalpies by 0.08 eV per atom and volumes by 2% on average."}, "notes": ["A learned potential took the relaxation's first steps, and DFT finished it. No distortion of lower symmetry was looked for, except any that an order of spins or orbitals brings, so the crystal may be unstable against one.", "The hull is built from a list of measured and predicted phases of these elements, in the same method. Most of those were relaxed by a learned potential and then loosely by DFT, which in a few left the potential's cell as it was.", "In our tests the cohesive energies of 22 transition metals missed by 0.4 eV per atom on average, and a compound carries its elements' errors in proportion.", "The states at the Fermi level are averaged over about 0.1 eV.", "A label such as Al1 counts that element's sites, in the structure's order.", "The formation energy is relative to ferromagnetic bcc Fe and fcc Al.", "Our list of phases has no other structure of this formula, so none was compared.", "r²SCAN puts the magnetic metals Cr, Fe and Co too low in energy beside many of their compounds, so one that has been made can seem unstable, most of all where that element is among its competing phases. In our tests, the formation energies of CoSb, Co₂P, Zr₂Co, HfCo₂, FeGe, FeSi and Cr₃Si lay about 0.1 to 0.2 eV per atom above measured ones, but those of Pt's alloys with Cr or Fe (CrPt₃, FePt, FePt₃ and Fe₃Pt) lay about as far below."], "caution": "Some of these results are doubtful; see the notes after them.", "structure": {"cell": {"a": 6.089, "b": 6.326, "c": 8.601, "beta": 95.08}, "sites": [["Fe", "4e", 0.263, 0.1173, 0.834], ["Al", "2a", 0, 0, 0], ["Al", "4e", 0.0755, 0.6928, 0.2247], ["Al", "4e", 0.2212, 0.1196, 0.5454], ["Al", "4e", 0.3906, 0.6875, 0.4941], ["Al", "4e", 0.4178, 0.0471, 0.2703]], "relaxed_in": "r²SCAN", "before_relaxation": {"source": "a calculated one from the Materials Project", "space_group": "P2_1/c", "cell": {"a": 6.11, "b": 6.308, "c": 8.68, "beta": 95.19}, "sites": [["Fe", "4e", 0.2636, 0.1179, 0.8346], ["Al", "2a", 0, 0, 0], ["Al", "4e", 0.0791, 0.699, 0.2271], ["Al", "4e", 0.2197, 0.1178, 0.5461], ["Al", "4e", 0.3905, 0.6869, 0.4961], ["Al", "4e", 0.4162, 0.0468, 0.2683]]}}, "values": {"formation_energy_eV_per_atom": -0.136, "energy_above_hull_meV_per_atom": 35, "cohesive_energy_eV_per_atom": 3.92, "band_gap_eV": 0.0, "states_at_fermi_level_per_eV_per_atom": 0.31, "unenhanced_sommerfeld_coefficient_mJ_per_K2_per_mol_of_atoms": 0.72, "density_g_per_cm3": 3.57, "volume_Å3_per_atom": 15.0, "magnetic_order": "ferromagnetic", "kind_of_order_is_decided_in_this_method": false, "net_moment_μB_per_formula_unit": 0.88, "dimensions_of_bonding": 3, "is_polar": false, "nearest_neighbours_Å": {"Fe–Al": 2.36}, "neighbours": {"Fe": "9 Al at 2.36 to 2.51 Å", "Al1": "2 Fe at 2.36 Å (180° apart) and 8 Al at 2.66 to 2.77 Å", "Al2": "2 Fe at 2.40 and 2.42 Å (149° apart) and 10 Al at 2.70 to 3.22 Å", "Al3": "2 Fe at 2.47 and 2.49 Å and 10 Al at 2.70 to 3.13 Å", "Al4": "2 Fe at 2.46 and 2.51 Å and 10 Al at 2.66 to 2.99 Å", "Al5": "2 Fe at 2.41 and 2.44 Å (143° apart) and 10 Al at 2.78 to 3.22 Å"}, "lowest_mixture_of_other_formulas": [{"formula": "Fe4Al13", "space_group": "C2/m", "share_of_atoms": 0.773, "formation_energy_eV_per_atom": -0.221, "structure_is_from": "the Materials Project"}, {"formula": "Al", "share_of_atoms": 0.227}], "energy_above_that_mixture_meV_per_atom": 35}, "notes_on_the_results": {"notes": ["The relaxed crystal is itself among the listed phases, one from the Materials Project, and the Materials Project or the COD lists a sample in its space group.", "The magnetic order is undecided, since the lowest states are too close to rank with confidence. DFT often gives a metal weak moments that the real one lacks, so this one's may not be real."]}, "run_times": {"relaxation_and_ground_state": ["r²SCAN single point, 28 runs: from 8 s (22 atoms, 150 k-points, light settings) to 7.7 min (44 atoms, 144 k-points, spin-polarised) on 16 vCPUs, summing to 33 min.", "r²SCAN relaxation, 5 runs (22 atoms, 120 k-points, spin-polarised): from 85 s (7 steps) to 6.8 min (8 steps) on 16 vCPUs, summing to 19 min.", "r²SCAN single point with band energies (22 atoms, 288 k-points, bands at 217 k-points, spin-polarised): 1.7 min on 16 vCPUs (Intel Xeon).", "Together these used 14 vCPU-hours."]}}